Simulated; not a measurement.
{"series": "Guests making the same hops into vacancies of amorphous Ti₄₂Si₈N₅₀, in which only the guest changes", "guest": "Be", "host": "amorphous Ti₄₂Si₈N₅₀", "what": "One Be atom on a site of Ti, hopping into a vacancy of that site's element beside it. A real glass needn't diffuse by vacancies, which can close up, above all when it's warm.", "method": "Plane-wave PAW DFT in our DFT code, in neutral cells at the host's own lattice, with a Gaussian smearing of 0.1 eV and no vibrational terms. r²SCAN relaxed the atoms to about 0.025 eV/Å, and ran climbing-image elastic bands to 0.06, at the one k-point (¼, ¼, ¼) and without the program's default test that a top has only one unstable direction. Its energies are single points with a search for lower electronic states, on a shifted 2×2×2 mesh, with a smooth cutoff centred on 510 eV, and are extrapolated to no smearing. PBEsol and RPBE have the same structures, scaled to the host's volume in that functional, with no relaxation or search of their own, so a very low barrier can come out negative. They start from r²SCAN's state, or for a foreign guest from V to Ni afresh, with a moment on it.", "search": "The learned potential PET-MAD-S 1.6 tried 24 random vacancies, each with up to three of its nearest like atoms. 20 stayed open at both ends of a hop with a barrier, and each took its easiest such hop. r²SCAN ran 12 of them for the host's own atom, and these are among those that it confirmed. So they aren't a fair sample of all its sites, and probably favour that atom over a guest. A guest starts from that atom's band. The potential also relaxed three bowed paths for it, and r²SCAN ran the lowest that went another way, if that was about as low. Other neighbours' hops, and the vacancy's way back round the guest, weren't tried.", "definitions": "The substitution energy is that of exchanging a host atom for the guest, with both elements as reservoirs. It and the binding count from any lower state to which the host relaxed once its atom was put back (host_settled_by_eV). A vacancy's formation energy is against its own element too. The binding is positive where the guest makes the vacancy cheaper to form. The barrier is the path's top over its start. The activation over the host's own atom is the guest's barrier, less that atom's on the same hop and less the binding. An element's reference is its crystal, relaxed in each functional: hexagonal close-packed Be; hexagonal close-packed Ti. A rate is (kT/h) exp(−barrier/kT), with that prefactor assumed, for a guest that is already at the start. It ignores the hop back, and so is no rate of diffusion. Neighbours lie within 0.45 Å of the sum of the two covalent radii. Charges and volumes are Bader's, and are null where the program warned of unstable basins at or beside the guest, and for Be, whose charges proved erratic. Moments are Hirshfeld's, and in a host that is otherwise no magnet a small one on the cell alone may be an artefact. atoms_near lists those within 3.6 Å of the guest, by their x, y and z from it in Å. band is at the one k-point, and gives each image's distance of the guest from its start in Å, and its energy in eV. Of the other bands, an unfinished one was usually stopped as too high, so its top is no saddle, and one to no well ends under 0.05 eV below its top. band's_warnings are the program's own codes. estimated_change_at_a_relaxed_volume_eV comes from the pressures and the bulk modulus, and isn't included in any value.", "lab_check": "This sort of host hasn't been checked. In metallic glasses, changes between guests in the main method's mean activation over the host's own atom missed those in measured activation energies of diffusion by 105% of their size.", "known_errors": "Sites differ, and one guest's barriers in one host scatter by a median 60% of their mean. A missed path leaves a barrier too high. Twice as many bowed paths from another seed moved 48 barriers by a mean of 0.000 eV (0.0% of their mean size). Going from the one k-point to the mesh moved 1309 barriers of voids and vacancies by a mean of 0.05 eV (5% of their mean size), and a 3×3×3 mesh then moved 16 voids' barriers by a mean of 0.02 eV (1% of their mean size). VASP's r²SCAN, on the same structures, differed from 23 barriers by a mean of 0.005 eV (0.5% of their mean size). The test of a top's order left 13 voids' barriers unchanged, 12 of them in metallic glasses. Three more, in trial cells of nitrides, gave no comparison, as the repeat found a lower start. No larger cell was tried.", "the_host": {"cells": "3 periodic cells with no surface, chosen from four or five for a low energy and no strong Bragg peak, though so small a cell can be partly ordered or demixed. Learned potentials quenched them from the melt (NEP89, under 1 GPa, at about 100 and 400 K/ps; PET-MAD-S 1.6 at about 200 K/ps), with springs to keep hot anions from pairing. The learned PET-MAD-S 1.6 annealed each briefly and kept whichever of 560 or more local disturbances, swaps of unlike atoms among them, lowered it, and r²SCAN relaxed it to about zero stress. Such a glass can still settle further, and a deposited film can be more porous, less pure or crystalline.", "atoms_in_a_cell": {"N": 60, "Si": 10, "Ti": 50}, "in_r²SCAN_without_spin": {"density_g_cm3": 4.37, "one_cell's_rough_bulk_modulus_GPa": 180, "states_at_the_Fermi_level_per_eV_and_atom": 0.34, "mean_Bader_charges_e": {"N": -1.82, "Si": 1.97, "Ti": 1.79}}}, "over_the_hops": {"on_Ti_sites": {"substitution_energy_eV": {"count": 4, "mean": {"r²SCAN": 1.37, "PBEsol": 1.56, "RPBE": 1.24}, "r²SCAN's_range": [0.2, 2.45], "r²SCAN's_standard_error": 0.48, "methods'_agreement_beyond_0.05_eV": {"on_each_member's_sign": {"agree": 4, "disagree": 0}, "on_each_pair's_order": {"agree": 6, "disagree": 0}}}, "binding_to_the_vacancy_eV": {"count": 2, "mean": {"r²SCAN": -0.01, "PBEsol": 0.11, "RPBE": 0.06}, "r²SCAN's_range": [-0.17, 0.14], "r²SCAN's_standard_error": 0.15, "methods'_agreement_beyond_0.05_eV": {"on_each_member's_sign": {"agree": 1, "disagree": 0, "too_close_to_tell": 1}, "on_each_pair's_order": {"agree": 1, "disagree": 0}}}, "barrier_eV": {"count": 2, "mean": {"r²SCAN": 0.42, "PBEsol": 0.43, "RPBE": 0.38}, "r²SCAN's_range": [0.34, 0.5], "r²SCAN's_standard_error": 0.08, "methods'_agreement_beyond_0.05_eV": {"on_each_member's_sign": {"agree": 2, "disagree": 0}, "on_each_pair's_order": {"agree": 1, "disagree": 0}}}, "activation_over_the_host's_own_atom_eV": {"count": 1, "mean": {"r²SCAN": -1.04, "PBEsol": -1.09, "RPBE": -1.05}, "methods'_agreement_beyond_0.05_eV": {"on_each_member's_sign": {"agree": 1, "disagree": 0}}}}}, "hops": [{"hop": 1, "cell": 1, "between_sites_of": "Ti", "barrier_eV": {"r²SCAN": 0.5, "PBEsol": 0.51, "RPBE": 0.43}, "end_over_start_eV": {"r²SCAN": 0.25, "PBEsol": 0.2, "RPBE": 0.16}, "substitution_energy_eV": {"r²SCAN": 1.04, "PBEsol": 1.21, "RPBE": 0.97}, "binding_to_the_vacancy_eV": {"r²SCAN": 0.14, "PBEsol": 0.19, "RPBE": 0.24}, "activation_over_the_host's_own_atom_eV": {"r²SCAN": -1.04, "PBEsol": -1.09, "RPBE": -1.05}, "barrier_of_the_host's_own_atom_eV": {"r²SCAN": 1.4, "PBEsol": 1.41, "RPBE": 1.25}, "vacancy's_formation_energy_with_no_guest_eV": {"r²SCAN": 3.11, "PBEsol": 3.57, "RPBE": 2.77}, "log10_of_the_hop's_rate_per_s": {"100 °C": {"r²SCAN": 6.1, "PBEsol": 6.0, "RPBE": 7.0, "spread": 1.0}, "400 °C": {"r²SCAN": 9.4, "PBEsol": 9.3, "RPBE": 9.9, "spread": 0.6}}, "in_r²SCAN": {"with_no_vacancy": {"distance_from_the_site_Å": 0.3, "neighbours": {"N": {"count": 4, "shortest_Å": 1.82, "mean_Å": 1.85}, "Ti": {"count": 5, "shortest_Å": 2.57, "mean_Å": 2.86}}, "charge_e": null, "moment_μB": 0.0}, "at_the_start": {"neighbours": {"N": {"count": 3, "shortest_Å": 1.64, "mean_Å": 1.7}, "Ti": {"count": 2, "shortest_Å": 2.6, "mean_Å": 2.8}}, "charge_e": null, "moment_μB": 0.0, "cell's_moment_μB": 0.3, "atoms_near": "N 1.46 -0.61 -0.46; N -1.34 -0.98 0.26; N 0.03 1.64 0.66; Ti -1.40 0.17 2.18; N -1.20 0.44 -2.55; Si 1.19 2.65 -0.20; Ti 1.21 -2.32 -1.47; Ti 2.18 0.43 -2.04; Ti 2.99 -0.17 0.63; Si -1.45 2.63 0.73; Ti -3.09 -0.39 -0.38; N 1.33 2.16 -1.84; Ti -1.46 -2.72 -0.86; N -0.57 -1.59 2.74; N 2.14 -0.56 2.45; N -2.77 1.50 1.07; Ti 1.40 1.58 2.59; N -1.74 2.90 -0.93; N -0.35 1.36 3.23; N 1.33 -1.06 -3.11; Ti -0.36 2.06 -2.93"}, "at_the_top": {"neighbours": {"N": {"count": 2, "shortest_Å": 1.57, "mean_Å": 1.58}, "Ti": {"count": 4, "shortest_Å": 2.62, "mean_Å": 2.76}}, "charge_e": null, "moment_μB": 0.0, "cell's_moment_μB": 0.4, "atoms_near": "N 1.36 0.02 -0.78; N -1.56 -0.26 0.00; N -0.70 -0.72 2.39; Ti -1.58 1.03 1.82; N -0.08 2.62 0.51; Ti 1.00 -1.60 -1.93; Ti -1.61 -1.97 -1.14; N 1.98 0.22 2.13; Ti 2.86 0.61 0.32; Ti 2.00 1.20 -2.31; Ti -3.25 0.37 -0.73; Ti -2.57 -1.43 1.67; Si 1.05 -3.27 0.41; N -1.37 1.27 -2.92; N 0.13 -3.28 -1.16; Ti 1.11 2.54 2.24"}, "moving_most_across_the_top": "the guest", "at_the_end": {"neighbours": {"N": {"count": 3, "shortest_Å": 1.68, "mean_Å": 1.78}, "Ti": {"count": 6, "shortest_Å": 2.56, "mean_Å": 2.83}}, "charge_e": null, "moment_μB": 0.0, "cell's_moment_μB": 0.3}, "jump_Å": 1.62, "neighbours_left_behind": 1, "other_atoms_that_moved_over_1_Å": [], "band": [[0.0, 0.0], [0.2, 0.07], [0.5, 0.38], [0.9, 0.5], [1.2, 0.44], [1.4, 0.3], [1.6, 0.23]], "moved_with_spin": false, "rise_in_the_cell's_pressure_from_start_to_top_GPa": 0.46, "estimated_change_at_a_relaxed_volume_eV": {"barrier": 0.01}}}, {"hop": 2, "cell": 1, "between_sites_of": "Ti", "no_barrier": "From both sites the guest relaxed to within 1 Å of one place, so it makes no hop between them.", "substitution_energy_eV": {"r²SCAN": 0.2, "PBEsol": 0.48, "RPBE": 0.25}, "binding_to_the_vacancy_eV": {"r²SCAN": -0.17, "PBEsol": 0.02, "RPBE": -0.11}, "barrier_of_the_host's_own_atom_eV": {"r²SCAN": 1.17, "PBEsol": 1.16, "RPBE": 1.02}, "in_r²SCAN": {"with_no_vacancy": {"distance_from_the_site_Å": 0.3, "neighbours": {"N": {"count": 4, "shortest_Å": 1.65, "mean_Å": 1.77}, "Ti": {"count": 5, "shortest_Å": 2.5, "mean_Å": 2.7}}, "charge_e": null, "moment_μB": 0.0}, "at_the_start": {"neighbours": {"N": {"count": 4, "shortest_Å": 1.66, "mean_Å": 1.76}, "Ti": {"count": 4, "shortest_Å": 2.48, "mean_Å": 2.75}}, "charge_e": null, "moment_μB": 0.0, "cell's_moment_μB": 0.0, "atoms_near": "N -0.01 0.78 -1.46; N -1.21 0.78 0.94; N 0.02 -1.82 -0.02; N 1.60 0.44 0.86; Ti 1.49 -1.46 1.35; Ti -0.94 2.37 -0.63; Si 2.87 0.36 -0.35; Ti -1.55 -2.23 -1.07; Ti -1.57 -0.47 2.49; N 0.02 -1.58 2.62; Ti -1.68 0.30 -2.56; Ti -0.46 2.26 2.10; N 0.66 3.06 0.58; N -2.68 1.60 -1.30; N -0.92 -1.60 -2.91; Ti 0.79 1.44 -3.02; Ti -3.19 1.19 0.62"}}}, {"hop": 3, "cell": 2, "between_sites_of": "Ti", "no_binding": "The guest's places with and without the vacancy are 1.6 Å apart, so the difference between two sites might count as binding.", "doubts": ["At the start, the guest lies over 1 Å from its place in the hop of the host's own atom."], "barrier_eV": {"r²SCAN": 0.34, "PBEsol": 0.35, "RPBE": 0.32}, "end_over_start_eV": {"r²SCAN": -0.66, "PBEsol": -0.73, "RPBE": -0.63}, "substitution_energy_eV": {"r²SCAN": 1.8, "PBEsol": 2.0, "RPBE": 1.59}, "barrier_of_the_host's_own_atom_eV": {"r²SCAN": 0.87, "PBEsol": 0.89, "RPBE": 0.82}, "vacancy's_formation_energy_with_no_guest_eV": {"r²SCAN": 3.94, "PBEsol": 4.28, "RPBE": 3.41}, "log10_of_the_hop's_rate_per_s": {"100 °C": {"r²SCAN": 8.3, "PBEsol": 8.1, "RPBE": 8.6, "spread": 0.5}, "400 °C": {"r²SCAN": 10.6, "PBEsol": 10.5, "RPBE": 10.7, "spread": 0.2}}, "in_r²SCAN": {"with_no_vacancy": {"distance_from_the_site_Å": 0.8, "neighbours": {"N": {"count": 3, "shortest_Å": 1.65, "mean_Å": 1.68}, "Ti": {"count": 4, "shortest_Å": 2.53, "mean_Å": 2.73}}, "charge_e": null, "moment_μB": 0.0, "cell's_moment_μB": 0.8}, "at_the_start": {"neighbours": {"N": {"count": 4, "shortest_Å": 1.68, "mean_Å": 1.82}, "Ti": {"count": 3, "shortest_Å": 2.56, "mean_Å": 2.7}}, "charge_e": null, "moment_μB": 0.0, "cell's_moment_μB": 0.7, "atoms_near": "N 0.61 0.66 1.42; N 0.77 -0.17 -1.61; N -1.66 0.64 -0.66; N -0.55 -1.79 0.35; Ti -2.25 -1.12 -0.47; Ti -0.80 0.20 -2.57; Ti 0.36 -2.39 -1.51; Ti 2.28 1.38 1.44; Si -1.37 -1.97 1.94; N -1.54 -1.63 -2.33; Ti -0.52 1.46 2.87; Ti 2.65 -0.56 -1.90; N 3.26 0.58 -0.12; N 2.31 -2.34 -0.93; N -0.74 2.95 1.63; N -2.90 -1.33 1.45"}, "at_the_top": {"neighbours": {"N": {"count": 2, "shortest_Å": 1.6, "mean_Å": 1.62}, "Ti": {"count": 2, "shortest_Å": 2.86, "mean_Å": 2.89}}, "charge_e": null, "moment_μB": 0.0, "cell's_moment_μB": 0.7, "atoms_near": "N 0.11 1.26 0.99; N -1.11 -1.21 -0.13; N 0.14 0.35 -2.29; N 1.86 -1.36 0.99; Ti 1.73 2.11 0.87; Si -2.07 -1.41 1.39; N 1.69 -1.73 -1.58; Ti -0.23 -1.82 -2.29; N 2.59 1.24 -0.72; Ti -2.82 -0.49 -1.03; N -2.51 1.27 -1.37; Ti 2.01 0.13 -2.51; Ti 3.21 -0.75 -0.24; Ti -1.18 2.11 2.29; Ti -1.47 0.85 -3.11; N -1.77 -0.85 2.98; Ti -1.15 -3.38 -0.09"}, "moving_most_across_the_top": "the guest", "at_the_end": {"neighbours": {"N": {"count": 3, "shortest_Å": 1.65, "mean_Å": 1.68}, "Ti": {"count": 1, "shortest_Å": 2.89, "mean_Å": 2.89}}, "charge_e": null, "moment_μB": 0.0}, "jump_Å": 1.93, "neighbours_left_behind": 5, "other_atoms_that_moved_over_1_Å": [], "band": [[0.0, 0.0], [0.4, 0.03], [0.8, 0.14], [1.1, 0.36], [1.6, -0.07], [1.9, -0.45], [1.9, -0.56], [1.9, -0.61]], "other_bands'_tops_eV": ["0.38"], "moved_with_spin": false, "rise_in_the_cell's_pressure_from_start_to_top_GPa": 0.27, "estimated_change_at_a_relaxed_volume_eV": {"barrier": 0.01}}}, {"hop": 4, "cell": 3, "between_sites_of": "Ti", "no_barrier": "The guest hardly rests at its start, as its path rises by under 0.05 eV, on the band or in the single points.", "no_binding": "The pair falls from its start with hardly any barrier, so that is no resting place.", "doubts": ["Some of these results are doubtful; see the notes after them."], "substitution_energy_eV": {"r²SCAN": 2.45, "PBEsol": 2.56, "RPBE": 2.13}, "barrier_of_the_host's_own_atom_eV": {"r²SCAN": 0.74, "PBEsol": 0.69, "RPBE": 0.67}, "vacancy's_formation_energy_with_no_guest_eV": {"r²SCAN": 3.92, "PBEsol": 4.15, "RPBE": 3.42}, "in_r²SCAN": {"with_no_vacancy": {"distance_from_the_site_Å": 0.5, "neighbours": {"N": {"count": 2, "shortest_Å": 1.68, "mean_Å": 1.69}, "Ti": {"count": 4, "shortest_Å": 2.61, "mean_Å": 2.8}}, "charge_e": null, "moment_μB": 0.0}, "at_the_start": {"neighbours": {"N": {"count": 2, "shortest_Å": 1.58, "mean_Å": 1.66}, "Ti": {"count": 4, "shortest_Å": 2.59, "mean_Å": 2.77}}, "charge_e": null, "moment_μB": 0.0}}, "notes_on_the_results": {"doubts": ["For the host's own atom: The motion across the top is chiefly that of other atoms, so the barrier of the hopping atom's own step may differ."]}}], "run_times": ["r²SCAN relaxations and elastic bands in our DFT code, for a hop into a vacancy, 4 runs (119 atoms): 31 to 42 s each on one H200.", "searches for lower electronic states, and single points in r²SCAN, PBEsol and RPBE, in our DFT code, 6 runs (119 to 120 atoms): 40 to 140 s each on one H200.", "a search for paths on the learned potential PET-MAD-S 1.6, 4 runs (119 atoms): 113 to 865 s each on 4 vCPUs (AMD EPYC, Intel Xeon).", "r²SCAN relaxations and elastic bands in our DFT code, for a hop into a vacancy, 4 runs (119 atoms): 17 to 62 s each on one H100.", "searches for lower electronic states, and single points in r²SCAN, PBEsol and RPBE, in our DFT code, 9 runs (119 to 120 atoms): 37 to 124 s each on one H100.", "r²SCAN relaxations in our DFT code, of a guest on the host's site, 4 runs (120 atoms): 116 to 209 s each on 8 vCPUs (AMD EPYC 9755).", "r²SCAN relaxation of an element's crystal in our DFT code, 2 runs (2 atoms): 7 to 12 s each on 8 vCPUs (AMD EPYC).", "PBEsol relaxation of an element's crystal in our DFT code, 2 runs (2 atoms): 6 to 8 s each on 8 vCPUs (AMD EPYC).", "RPBE relaxation of an element's crystal in our DFT code, 2 runs (2 atoms): 6 to 8 s each on 8 vCPUs (AMD EPYC)."]}